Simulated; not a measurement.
{"formula": "K8Li3Cr4O16", "space_group": "P1", "property": "magnetic ground state among collinear orders", "method": {"name": "r²SCAN+U (U = 1 eV on Cr)", "program": "dft", "known_error": "On oxides and halides with a U in our tests, it told rightly whether a magnet has a net moment or is an antiferromagnet in 158 of 184, missed measured ordered moments by 0.3 μB on average, and gave an order to 10 of 11 that really have none. Its competing phases and elements may have used any of our builds. Put on one zero, their energies agreed within 0.13 meV per atom in nine of ten, but about one magnetic run in fifty ended in another state."}, "notes": ["The moments are spins alone, and a site's is that within a sphere whose radius is about 0.4 of its atom's shortest bond.", "A label such as Cr1 counts that element's sites, in the structure's order.", "The polarisation is averaged over about 0.1 eV."], "caution": "Some of these results are doubtful; see the notes after them.", "values": {"magnetic_order": "ferromagnetic", "kind_of_order_is_decided_in_this_method": false, "net_moment_μB_per_formula_unit": 3.0, "magnetisation_T": 0.071, "site_moments_μB": {"Cr1": 0.75, "Cr2": 0.75, "Cr3": 0.21, "Cr4": 0.66}, "spin_polarisation_at_fermi_level_percent": 100, "whole_band_gap_of_the_insulating_spin_eV": 3.01, "list_of_orders": [{"order": "parallel spins with another filling of the orbitals", "energy_meV_per_magnetic_atom": -7.6}, {"order": "spins opposed in all of the Cr1–Cr2 pairs at 4.41 Å, all at 4.90 Å and all at 5.16 Å", "energy_meV_per_magnetic_atom": -6.5}, {"order": "spins opposed in none of the Cr1–Cr2 pairs at 4.41 Å, all at 4.90 Å and none at 5.16 Å", "energy_meV_per_magnetic_atom": -6.4}, {"order": "spins opposed in all of the Cr1–Cr2 pairs at 4.41 Å, all at 4.90 Å and none at 5.16 Å", "energy_meV_per_magnetic_atom": -6.3}, {"order": "parallel spins", "energy_meV_per_magnetic_atom": 0}]}, "structure": {"cell": {"a": 5.616, "b": 7.997, "c": 10.958, "alpha": 93.79, "beta": 91.84, "gamma": 89.77}, "sites": [["K", "1a", 0, 0, 0], ["K", "1a", 0.0051, 0.4953, 0.8136], ["K", "1a", 0.0239, 0.2381, 0.3655], ["K", "1a", 0.0349, 0.7088, 0.4929], ["K", "1a", 0.4792, 0.8271, 0.8044], ["K", "1a", 0.5179, 0.2719, 0.9679], ["K", "1a", 0.527, 0.0053, 0.4846], ["K", "1a", 0.5405, 0.5098, 0.3011], ["Li", "1a", 0.4062, 0.236, 0.6985], ["Li", "1a", 0.5843, 0.7226, 0.0808], ["Li", "1a", 0.9524, 0.7909, 0.2217], ["Cr", "1a", 0.0737, 0.5197, 0.1071], ["Cr", "1a", 0.4632, 0.9917, 0.2003], ["Cr", "1a", 0.5665, 0.489, 0.6004], ["Cr", "1a", 0.9619, 0.0345, 0.7018], ["O", "1a", 0.0263, 0.0267, 0.5529], ["O", "1a", 0.0462, 0.5547, 0.2625], ["O", "1a", 0.1563, 0.1603, 0.7868], ["O", "1a", 0.174, 0.9671, 0.2345], ["O", "1a", 0.3645, 0.5468, 0.0757], ["O", "1a", 0.4001, 0.3405, 0.5294], ["O", "1a", 0.4881, 0.9547, 0.0446], ["O", "1a", 0.5009, 0.6765, 0.5526], ["O", "1a", 0.5148, 0.4811, 0.7494], ["O", "1a", 0.5678, 0.1748, 0.2603], ["O", "1a", 0.6315, 0.8341, 0.2607], ["O", "1a", 0.6784, 0.1012, 0.7268], ["O", "1a", 0.8459, 0.4462, 0.5736], ["O", "1a", 0.9069, 0.6778, 0.0472], ["O", "1a", 0.975, 0.3374, 0.0433], ["O", "1a", 0.9877, 0.8367, 0.7464]], "relaxed_in": "r²SCAN+U (U = 1 eV on Cr)", "starting_structure": "a calculated one from the Alexandria database"}, "ground_state": {"method": "r²SCAN+U", "program": "dft", "energy_above_hull_meV_per_atom": 39}, "notes_on_the_results": {"notes": ["By their coarse meshes of k-points, the list's energies can be several meV off.", "The magnetic order is undecided, since the lowest states are too close to rank with confidence. One of them has opposed spins and no net moment, and the values are for another.", "This is the lowest state found from 45 collinear starts. The list's distances and energies, per magnetic atom, are from rougher runs with fewer k-points, on the structure relaxed from parallel spins. With the two compared states relaxed and with the full k-points, the best other state (spins opposed in all of the pairs at 4.41 Å, all at 4.90 Å and none at 5.16 Å) lies 0.4 meV per magnetic atom higher. The list leaves out further states, from −6.1 up. The atoms that count as magnetic here are 3/4 of the Cr.", "The electrons with a U may settle in several states, and this is the lowest that a search found in this cell.", "The ground state's Fermi level lies about 0.3 eV above a gap of about 2.2 eV, with 3 electrons between them for every 31 atoms. It is a half-metal, with its gap in the minority spin.", "The crystal comes out as a metal with its U, which suits insulators: a U favours moments, and an order of charges or orbitals that would open a gap can be missed."]}}